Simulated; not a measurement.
{"formula": "BaPb5S6", "space_group": "C2/m", "property": "relaxed structure and formation energy", "method": {"name": "r²SCAN+rVV10", "program": "dft"}, "notes": ["A learned potential took the relaxation's first steps, and DFT finished it. No distortion of lower symmetry was looked for, except any that an order of spins or orbitals brings, so the crystal may be unstable against one.", "The values with spin–orbit coupling rest on a further run, with no atom moved. All the others leave it out. In our tests on four compounds of Pb, formation energies lay 0.12 eV per atom below measured enthalpies on average without the coupling, and 0.03 below with it.", "The hull is built from a list of measured and predicted phases of these elements, in the same method. Most of those were relaxed by a learned potential and then loosely by DFT, which in a few left the potential's cell as it was.", "Without spin–orbit coupling, which lowers free atoms of Tl, Pb, Bi and Po, the cohesive energy is too high.", "A label such as Pb1 counts that element's sites, in the structure's order.", "The formation energy is relative to bcc Ba, fcc Pb and orthorhombic S₈.", "Our list of phases has no other structure of this formula, so none was compared.", "Without spin–orbit coupling, the gap in r²SCAN+rVV10 of a compound of Pb, Bi or Po can be far wider than the real one, as it is in PbTe and Bi₂Te₃.", "With spin–orbit coupling a gap in r²SCAN+rVV10 is usually too narrow, so it needn't be nearer the real one than the gap without."], "values": {"formation_energy_eV_per_atom": -0.962, "energy_above_hull_meV_per_atom": 6, "cohesive_energy_eV_per_atom": 3.98, "band_gap_eV": 1.29, "gap_is_direct": true, "least_direct_gap_eV": 1.29, "density_g_per_cm3": 6.93, "volume_Å3_per_atom": 27.28, "magnetic_order": "none", "formation_energy_with_spin_orbit_eV_per_atom": -0.86, "band_gap_with_spin_orbit_eV": 0.82, "least_direct_gap_with_spin_orbit_eV": 0.82, "dimensions_of_bonding": 3, "is_polar": false, "nearest_neighbours_Å": {"Pb–S": 2.9, "Ba–S": 3.08}, "neighbours": {"Ba": "6 S (2 at 3.08 and 4 at 3.10 Å) [BaS₆ octahedron]", "Pb1": "6 S (2 at 2.94 and 4 at 3.01 Å) [PbS₆ octahedron, angles 87 to 93°]", "Pb2": "6 S (2 at 2.95, 2 at 3.00 and 2 at 3.03 Å) [PbS₆ octahedron]", "Pb3": "6 S (2 at 2.90, 2 at 3.02 and 2 at 3.07 Å) [PbS₆ octahedron]", "S1": "5 Pb (1 at 2.94, 2 at 2.95 and 2 at 3.07 Å) and 1 Ba at 3.08 Å", "S2": "5 Pb at 2.90 to 3.03 Å and 1 Ba at 3.10 Å"}, "lowest_mixture_of_other_formulas": [{"formula": "PbS", "space_group": "Fm-3m", "share_of_atoms": 0.778, "formation_energy_eV_per_atom": -0.671, "structure_is_from": "the Materials Project"}, {"formula": "Ba3PbS4", "space_group": "Cmcm", "share_of_atoms": 0.222, "formation_energy_eV_per_atom": -2.004, "structure_is_by_analogy": true}], "energy_above_that_mixture_meV_per_atom": 6}, "structure": {"cell": {"a": 7.395, "b": 12.752, "c": 7.359, "beta": 109.4}, "sites": [["Ba", "2a", 0, 0, 0], ["Pb", "2d", 0, 0.5, 0.5], ["Pb", "4g", 0, 0.3356, 0], ["Pb", "4h", 0, 0.1687, 0.5], ["S", "4i", 0.2624, 0, 0.7511], ["S", "8j", 0.242, 0.3285, 0.7433]], "relaxed_in": "r²SCAN+rVV10", "before_relaxation": {"source": "a calculated one from the Alexandria database", "space_group": "C2/m", "cell": {"a": 7.465, "b": 12.887, "c": 7.435, "beta": 109.43}, "sites": [["Ba", "2a", 0, 0, 0], ["Pb", "2d", 0, 0.5, 0.5], ["Pb", "4g", 0, 0.3359, 0], ["Pb", "4h", 0, 0.1692, 0.5], ["S", "4i", 0.262, 0, 0.7505], ["S", "8j", 0.2423, 0.3284, 0.7437]]}}, "notes_on_the_results": {"notes": ["Through its 6 S, Ba shares edges with 12 Pb, and corners with 6 Pb. Through their 6 S, Pb1 and Pb3 each share edges with 2 Ba and 10 Pb, and corners with 2 Ba and 4 Pb (Pb–S–Pb 177°). Through its 6 S, Pb2 shares edges with 3 Ba and 9 Pb, and corners with 6 Pb (Pb–S–Pb 177°).", "The relaxed crystal is itself among the listed phases, one from Alexandria.", "No moments survive from a start with parallel spins.", "The band gap is direct, at the zone-boundary point k = (0, 1, 0). Here k is in the reciprocal axes of the conventional cell."], "on_the_method": {"known_error": "On compounds with a large volume per atom in our tests, it missed measured formation enthalpies by 0.06 eV per atom and volumes by 1.7% on average. Its competing phases and elements may have used any of our builds. Put on one zero, their energies agreed within 0.13 meV per atom in nine of ten, but about one magnetic run in fifty ended in another state."}}, "run_times": {"relaxation_and_ground_state": ["The learned potential PET-MAD, first guess at the structure, which DFT may not use (12 atoms): 11 s on 4 vCPUs (AMD EPYC).", "r²SCAN+rVV10 single point, 2 runs (12 atoms, 3×3×3 k-mesh): 12 s and 17 s (spin-polarised) on 4 vCPUs (Intel Xeon).", "r²SCAN+rVV10 relaxation, 2 runs (12 atoms): 6 s (5×5×5 k-mesh, 2 steps) and 9 s (3×3×3 k-mesh, 7 steps) on 16 vCPUs.", "r²SCAN+rVV10 single point with band energies (12 atoms, 3×3×3 k-mesh, bands at 76 k-points): 12 s on 16 vCPUs (Intel Xeon).", "r²SCAN+rVV10 single point with band energies (12 atoms, 3×3×3 k-mesh, bands at 5 k-points): 12 s on 4 vCPUs (Intel Xeon).", "r²SCAN+rVV10+SOC single point with band energies, 2 runs (12 atoms, 3×3×3 k-mesh): 6 s (bands at 7 k-points) and 14 s (with a search for the band edges over many further k-points) on 16 vCPUs.", "Together these used 16 vCPU-minutes."]}}